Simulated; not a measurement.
{"formula": "SrZnTeO5", "space_group": "C2/c", "property": "electronic permittivity and Born charges", "method": {"name": "HSE06 perturbation theory, with the ions held, on the structure from r²SCAN", "program": "dft", "known_error": "In our tests of HSE06 on 19 crystals without moments, the electronic permittivity was typically 2% from the measured one, and at worst 35% too low."}, "notes": ["The indices and the reflectance, at normal incidence, hold well below the gap and above the vibrations, and the polarisability is by Clausius and Mossotti's relation. A single permittivity is a mean over directions, and the single index and the reflectance follow from the mean electronic permittivity. The principal indices are listed lowest first, and the birefringence is their spread.", "Tensors have x along a and y in the plane of a and b, and a Born tensor is that of the atom at its site's listed position, with a row for each direction of the field. An element's sites are numbered in the structure's order.", "The structure's stability wasn't tested in HSE06.", "The values leave out spin–orbit coupling.", "The remaining notes are on the crystal's structure and ground state.", "The gap of an oxide of Zn, Cd, In or tetravalent Sn in r²SCAN is often half the real one."], "values": {"electronic_permittivity": 3.4, "refractive_index": 1.84, "principal_refractive_indices": [1.817, 1.853, 1.862], "birefringence": 0.045, "reflectance_below_the_gap": 0.088, "electronic_polarisability_Å3_per_formula_unit": 11.5, "electronic_permittivity_tensor": [[3.33, 0, 0.07], [0, 3.44, 0], [0.07, 0, 3.44]], "born_charges_e": [{"site": "Sr", "mean": 2.53, "tensor": [[2.55, 0, 0.31], [0, 2.7, 0], [0.33, 0, 2.34]]}, {"site": "Zn", "mean": 2.22, "tensor": [[2.04, 0, 0.33], [0, 2.5, 0], [-0.06, 0, 2.12]]}, {"site": "Te", "mean": 5.23, "tensor": [[4.97, -0.13, -0.63], [0.18, 4.72, -0.03], [-0.12, 0.49, 5.99]]}, {"site": "O1", "mean": -2.18, "tensor": [[-1.56, 0, 0.93], [0, -1.62, 0], [0.92, 0, -3.37]]}, {"site": "O2", "mean": -1.95, "tensor": [[-1.69, 0.08, 0.05], [0, -2.33, -0.35], [-0.01, -0.38, -1.84]]}, {"site": "O3", "mean": -1.94, "tensor": [[-2.31, -0.34, -0.52], [-0.4, -1.82, -0.17], [-0.52, -0.19, -1.7]]}]}, "structure": {"cell": {"a": 6.773, "b": 9.397, "c": 7.418, "beta": 113.18}, "sites": [["Sr", "4e", 0, 0.334, 0.25], ["Zn", "4e", 0, 0.6911, 0.25], ["Te", "4a", 0, 0, 0], ["O", "4e", 0, 0.0655, 0.25], ["O", "8f", 0.094, 0.1902, 0.586], ["O", "8f", 0.206, 0.4464, 0.9222]], "relaxed_in": "r²SCAN", "starting_structure": "a calculated one from the Alexandria database"}, "ground_state": {"method": "r²SCAN", "program": "dft", "energy_above_hull_meV_per_atom": 5, "magnetic_order": "none"}, "run_times": {"this_property": ["HSE06 single point (16 atoms, 3×3×3 k-mesh): 19 s on 16 vCPUs (Intel Xeon).", "HSE06 DFPT permittivity and Born charges with their ground state (16 atoms, 3×3×3 k-mesh, further k-points of its own for the field's response): 86 s on 16 vCPUs (Intel Xeon).", "Together these used 28 vCPU-minutes."]}}